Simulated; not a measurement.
{"formula": "SrSe3", "space_group": "P-42_1m", "property": "refractive index and optical absorption", "method": {"name": "r²SCAN+rVV10 by independent particles, moved to HSE06's gap, without excitons, local fields, phonons or spin–orbit coupling", "program": "dft", "known_error": "In our tests on 54 crystals with direct gaps over 1.2 eV, it missed the refractive index measured below the gap by 3% on average, while Abbe numbers were about a quarter too high, and absorption near the edge was often only half the measured."}, "notes": ["Local fields, which are strong in a molecule or a molecular ion, would lower the index most along its bonds, and can halve the birefringence.", "The onsets share the error of HSE06's gap. In our tests on 150 semiconductors to which it gave 1 to 4 eV, HSE06 missed the measured gap by 0.3 eV on average, and was up to about 1 eV too narrow in ionic ones.", "The remaining notes are on the crystal's structure and ground state.", "The gap in r²SCAN+rVV10 is typically 20 to 30% too narrow, by our tests."], "caution": "Some of these results are doubtful; see the notes after them.", "values": {"refractive_index_at_long_wavelengths": 2.84, "electronic_permittivity": 8.09, "refractive_index_at_589_nm": 3.28, "refractive_index_at_589_nm_by_polarisation": {"across c": 3.34, "along c": 3.16}, "birefringence_at_long_wavelengths": 0.078, "birefringence_at_589_nm": 0.177, "abbe_number": null, "onset_of_direct_absorption_at_1_per_μm_eV": 2.15, "onset_above_band_gap_eV": 0.18, "onset_of_direct_absorption_at_10_per_μm_eV": 2.73, "direct_absorption_at_589_nm_per_μm": 0.39, "efficiency_of_an_ideal_solar_cell_0.5_μm_thick_by_direct_absorption_percent": 17.7}, "structure": {"cell": {"a": 7.146, "c": 4.016}, "sites": [["Sr", "2a", 0, 0, 0], ["Se", "2c", 0, 0.5, 0.1587], ["Se", "4e", 0.1972, 0.6972, 0.4877]], "relaxed_in": "r²SCAN+rVV10", "starting_structure": "a calculated one from the Alexandria database"}, "ground_state": {"method": "r²SCAN+rVV10", "program": "dft", "energy_above_hull_meV_per_atom": 32, "magnetic_order": "none"}, "notes_on_the_results": {"notes": ["Every transition is moved up by 0.60 eV, which makes the least direct gap 2.04 eV, as in HSE06. The band gap in HSE06 is 1.96 eV, and without phonons nothing is absorbed between the two.", "The transition across r²SCAN+rVV10's least direct gap, at Γ, is weak: its Kane energy 2|p|²/m is 0.14 eV, as a mean over polarisations (0.21 across c and 0.00 along c). That is summed over the 2 transitions within about 0.03 eV of the lowest. The first transition at that point whose mean Kane energy is 1 eV or more lies 1.72 eV higher.", "Some polarisation reaches 1 per μm at 2.13 eV, and at 2.43 eV all of them do, a spread of 0.30 eV. By axis, it is first reached at 2.13 eV across c and 2.43 eV along c.", "Up to 9 eV, the mean ε₂, smoothed by 0.1 eV, has peaks of 12 at 3.8 eV and 7.1 at 7.2 eV.", "Light of 589 nm lies above the direct gap, so the index there is the real part of a complex one, which we haven't tested and which can change fast with the wavelength. The mean index rises by 0.3748 from 656 to 486 nm, for an Abbe number of 6.1, which doesn't count, since the crystal absorbs at or near those wavelengths.", "Sunlight (AM1.5G) offers 15.5 mA/cm² above the band gap of 1.96 eV, of which a film 500 nm thick on a mirror, with no reflection at its front, absorbs 11.6 by direct transitions. With only the radiative loss of a perfect absorber with that gap, a film's efficiency would be 17.7%.", "The remaining notes are on the crystal's structure and ground state.", "Learned potentials relaxed some other structures of this formula and put them higher, and DFT didn't calculate them, so one may still be lower."]}, "run_times": {"this_property": ["HSE06 single point with band energies (8 atoms, 108 k-points, bands at 5 k-points): 63 s on 16 vCPUs (AMD EPYC).", "r²SCAN+rVV10 single point with independent-particle optics, 2 runs (8 atoms, 80 k-points): 24 s (1 k-point for the optics, 23 empty bands) and 3.6 min (48 empty bands, k·p interpolation between the k-points) on 4 vCPUs (AMD EPYC).", "Together these used 33 vCPU-minutes."]}}